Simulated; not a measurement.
{"formula": "Mg6Co16Si7", "space_group": "Fm-3m", "property": "plasma frequency and Fermi velocity", "method": {"name": "r²SCAN", "program": "The DFT code and BoltzTraP2 26.3.1", "known_error": "In our tests on 28 metals, its plasma frequencies missed the measured ones by 13% in the median and were mostly too high, most of all in the magnets Fe and FeSn, at 1.7 and 2.6 times the measured."}, "notes": ["BoltzTraP2 interpolated the bands from 72 irreducible k-points. The sums over the Fermi surface are at 300 K, without spin–orbit coupling. The plasma frequency is Drude's, unscreened. All electrons are taken to have one mean free path λ, which isn't calculated. Correlations that make electrons heavier are left out.", "These are the figures of the magnetic order that is given, and can change much with that order.", "The remaining notes are on the crystal's structure and ground state.", "r²SCAN puts the magnetic metals Cr, Fe and Co too low in energy beside many of their compounds, so one that has been made can seem unstable, most of all where that element is among its competing phases.", "r²SCAN can give a metal moments that are too large, or that the real one lacks, and can choose the wrong order."], "structure": {"cell": {"a": 11.232}, "sites": [["Mg", "24e", 0.2961, 0, 0], ["Co", "32f", 0.1182, 0.1182, 0.1182], ["Co", "32f", 0.3267, 0.3267, 0.3267], ["Si", "4a", 0, 0, 0], ["Si", "24d", 0, 0.25, 0.25]], "relaxed_in": "r²SCAN", "starting_structure": "a guess, made by putting other elements into another crystal's structure, and relaxing or resizing it with learned potentials"}, "values": {"plasma_frequency_eV": 1.3, "rms_fermi_velocity_1e5_m_per_s": 1.12, "resistivity_times_mean_free_path_1e-16_ohm_m2": 36.1}, "ground_state": {"method": "r²SCAN", "program": "dft", "energy_above_hull_meV_per_atom": 6, "magnetic_order": "antiferromagnetic"}, "notes_on_the_results": {"notes": ["On their own k-mesh, these sums have 0.63 states per eV and atom at the Fermi level."]}, "run_times": {"this_property": ["r²SCAN single point with band energies, 7 runs (29 atoms, 7×7×7 k-mesh, spin-polarised): from 26 s (bands at 16 k-points) to 3.8 min (bands at 160 k-points) on 16 vCPUs, summing to 12 min.", "BoltzTraP2, band interpolation and Boltzmann transport, 3 runs (29 atoms, 28 bands): from 8 s (16 irreducible k-points) to 8 s (72 irreducible k-points) on 4 vCPUs (Intel Xeon), summing to 24 s.", "Together these used 3.4 vCPU-hours."]}}